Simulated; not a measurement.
{"series": "Permittivity and gap: perovskite SrTiO₃ with 1 Ba for Sr in 4 formula units, as a (111) film under biaxial strain", "what_changes": "the strain", "about": "These values are gathered from the members' own records, and the series may have further members that aren't given here. A pair of members is compared in the methods that have both. The methods disagree on it if two put it in opposite orders, each by more than any stated margin, and it's otherwise too close to tell if one is within that margin. Signs are counted likewise. A percentage is null where the mean size is within the margin. Agreement between methods doesn't show that they're right.", "quantities": [{"quantity": "1000 over the static permittivity normal to the film", "methods_and_checks": ["DFT in VASP at 0 K, in small ordered cells, from structures that the learned potential PET-MAD proposed. Each functional has its own relaxations. A ferroelectric cell's permittivity is that of one frozen domain. So a dopant or strain that makes it more polar can lower it here, and yet raise it at room temperature, by bringing the Curie point nearer. No such permittivity has a check against measurements. Of the checks against measurements that bear on such cells, r²SCAN+rVV10 passed 2 and missed 4, as the members' records say. It missed the check of changes with doping and alloying. A doped cell is one arrangement in one shape of cell, either of which can decide the sign of a change. Undoped SrTiO₃ is slightly ferroelectric here in r²SCAN+rVV10 and PBEsol, but not in the LDA, so a change that undoes this can raise its permittivity. The real crystal isn't polar even when cold, because of its ions' quantum motion, which is left out here."], "members": [{"member": "−2%", "note": "By formal charges, its ions' shifts give a polarisation in µC/cm² of 7 in r²SCAN+rVV10, 10.9 in PBEsol and 3.3 in the LDA. Its own record lists a doubt.", "r²SCAN+rVV10": 1.8, "PBEsol": 4.2, "LDA": 2.5}, {"member": "0%", "note": "By formal charges, its ions' shifts give a polarisation in µC/cm² of 14.3 in r²SCAN+rVV10, 16.4 in PBEsol and 9.5 in the LDA. Its own record lists a doubt.", "r²SCAN+rVV10": 4.2, "PBEsol": 4.9, "LDA": 2.0}, {"member": "+2%", "note": "By formal charges, its ions' shifts give a polarisation in µC/cm² of 24 in r²SCAN+rVV10, 25.7 in PBEsol and 20.8 in the LDA. Its own record lists a doubt.", "r²SCAN+rVV10": 14.6, "PBEsol": 14.2, "LDA": 10.4}], "agreement": {"margin": 0.4, "all methods": {"on_each_member's_sign": {"agree": 3, "disagree": 0}, "on_each_pair's_order": {"agree": 2, "disagree": 1}}, "PBEsol against r²SCAN+rVV10": {"on_each_member's_sign": {"agree": 3, "disagree": 0}, "on_each_pair's_order": {"agree": 3, "disagree": 0}, "mean_difference": 0.9, "mean_absolute_difference_as_percent_of_the_mean_size": 17.0, "mean_absolute_difference_in_changes_between_members_as_percent_of_their_mean_size": 21.9}, "LDA against r²SCAN+rVV10": {"on_each_member's_sign": {"agree": 3, "disagree": 0}, "on_each_pair's_order": {"agree": 2, "disagree": 1}, "mean_difference": -1.9, "mean_absolute_difference_as_percent_of_the_mean_size": 34.5, "mean_absolute_difference_in_changes_between_members_as_percent_of_their_mean_size": 38.3}}}, {"quantity": "1000 over the mean static permittivity", "methods_and_checks": ["DFT in VASP at 0 K, in small ordered cells, from structures that the learned potential PET-MAD proposed. Each functional has its own relaxations. A ferroelectric cell's permittivity is that of one frozen domain. So a dopant or strain that makes it more polar can lower it here, and yet raise it at room temperature, by bringing the Curie point nearer. No such permittivity has a check against measurements. Of the checks against measurements that bear on such cells, r²SCAN+rVV10 passed 2 and missed 4, as the members' records say. It missed the check of changes with doping and alloying. A doped cell is one arrangement in one shape of cell, either of which can decide the sign of a change. Undoped SrTiO₃ is slightly ferroelectric here in r²SCAN+rVV10 and PBEsol, but not in the LDA, so a change that undoes this can raise its permittivity. The real crystal isn't polar even when cold, because of its ions' quantum motion, which is left out here."], "members": [{"member": "−2%", "note": "By formal charges, its ions' shifts give a polarisation in µC/cm² of 7 in r²SCAN+rVV10, 10.9 in PBEsol and 3.3 in the LDA. Its own record lists a doubt.", "r²SCAN+rVV10": 2.9, "PBEsol": 4.5, "LDA": 3.5}, {"member": "0%", "note": "By formal charges, its ions' shifts give a polarisation in µC/cm² of 14.3 in r²SCAN+rVV10, 16.4 in PBEsol and 9.5 in the LDA. Its own record lists a doubt.", "r²SCAN+rVV10": 5.0, "PBEsol": 5.7, "LDA": 2.3}, {"member": "+2%", "note": "By formal charges, its ions' shifts give a polarisation in µC/cm² of 24 in r²SCAN+rVV10, 25.7 in PBEsol and 20.8 in the LDA. Its own record lists a doubt.", "r²SCAN+rVV10": 12.7, "PBEsol": 12.1, "LDA": 7.7}], "agreement": {"margin": 0.3, "all methods": {"on_each_member's_sign": {"agree": 3, "disagree": 0}, "on_each_pair's_order": {"agree": 2, "disagree": 1}}, "PBEsol against r²SCAN+rVV10": {"on_each_member's_sign": {"agree": 3, "disagree": 0}, "on_each_pair's_order": {"agree": 3, "disagree": 0}, "mean_difference": 0.567, "mean_absolute_difference_as_percent_of_the_mean_size": 14.1, "mean_absolute_difference_in_changes_between_members_as_percent_of_their_mean_size": 22.4}, "LDA against r²SCAN+rVV10": {"on_each_member's_sign": {"agree": 3, "disagree": 0}, "on_each_pair's_order": {"agree": 2, "disagree": 1}, "mean_difference": -2.37, "mean_absolute_difference_as_percent_of_the_mean_size": 40.3, "mean_absolute_difference_in_changes_between_members_as_percent_of_their_mean_size": 57.1}}}, {"quantity": "the permittivity between fields of ±1 MV/cm normal to the film", "methods_and_checks": ["DFT in VASP at 0 K, in small ordered cells, from structures that the learned potential PET-MAD proposed. Each functional has its own relaxations. Of the checks against measurements that bear on such cells, r²SCAN+rVV10 passed none and missed 1, as the members' records say. A doped cell is one arrangement in one shape of cell, either of which can decide the sign of a change."], "members": [{"member": "−2%", "note": "The field switches it in r²SCAN+rVV10 and PBEsol. Its own record lists a doubt.", "r²SCAN+rVV10": 299.0, "PBEsol": 330.0, "LDA": 249.0}, {"member": "0%", "note": "The field switches it in every functional. Its own record lists a doubt.", "r²SCAN+rVV10": 348.0, "PBEsol": 373.0, "LDA": 304.0}, {"member": "+2%", "note": "The field switches it in the LDA. Its own record lists a doubt.", "r²SCAN+rVV10": 71.3, "PBEsol": 72.7, "LDA": 267.0}], "agreement": {"margin": 9.1, "all methods": {"on_each_member's_sign": {"agree": 3, "disagree": 0}, "on_each_pair's_order": {"agree": 2, "disagree": 1}}, "PBEsol against r²SCAN+rVV10": {"on_each_member's_sign": {"agree": 3, "disagree": 0}, "on_each_pair's_order": {"agree": 3, "disagree": 0}, "mean_difference": 19.1, "mean_absolute_difference_as_percent_of_the_mean_size": 8.0, "mean_absolute_difference_in_changes_between_members_as_percent_of_their_mean_size": 10.7}, "LDA against r²SCAN+rVV10": {"on_each_member's_sign": {"agree": 3, "disagree": 0}, "on_each_pair's_order": {"agree": 2, "disagree": 1}, "mean_difference": 33.9, "mean_absolute_difference_as_percent_of_the_mean_size": 40.3, "mean_absolute_difference_in_changes_between_members_as_percent_of_their_mean_size": 88.8}}}, {"quantity": "the gap, in eV", "methods_and_checks": ["DFT in VASP at 0 K, in small ordered cells, from structures that the learned potential PET-MAD proposed. Each functional has its own relaxations, but for the hybrids and any G₀W₀, which are on the r²SCAN+rVV10 structures. Of the checks against measurements that bear on such cells, HSE06 passed 1 and missed none, as the members' records say. A doped cell is one arrangement in one shape of cell, either of which can decide the sign of a change."], "members": [{"member": "−2%", "note": "Its own record lists a doubt.", "r²SCAN+rVV10": 2.27, "PBEsol": 1.94, "LDA": 1.88, "HSE06": 3.38, "dielectric-dependent hybrid": 3.28}, {"member": "0%", "note": "Its own record lists a doubt.", "r²SCAN+rVV10": 2.4, "PBEsol": 2.02, "LDA": 1.9, "HSE06": 3.51, "dielectric-dependent hybrid": 3.45}, {"member": "+2%", "note": "Its own record lists a doubt.", "r²SCAN+rVV10": 2.57, "PBEsol": 2.19, "LDA": 2.0, "HSE06": 3.68, "dielectric-dependent hybrid": 3.71}], "agreement": {"margin": 0.02, "all methods": {"on_each_member's_sign": {"agree": 3, "disagree": 0}, "on_each_pair's_order": {"agree": 2, "disagree": 0, "too_close_to_tell": 1}}, "PBEsol against r²SCAN+rVV10": {"on_each_member's_sign": {"agree": 3, "disagree": 0}, "on_each_pair's_order": {"agree": 3, "disagree": 0}, "mean_difference": -0.363, "mean_absolute_difference_as_percent_of_the_mean_size": 15.1, "mean_absolute_difference_in_changes_between_members_as_percent_of_their_mean_size": 16.7}, "LDA against r²SCAN+rVV10": {"on_each_member's_sign": {"agree": 3, "disagree": 0}, "on_each_pair's_order": {"agree": 2, "disagree": 0, "too_close_to_tell": 1}, "mean_difference": -0.487, "mean_absolute_difference_as_percent_of_the_mean_size": 20.2, "mean_absolute_difference_in_changes_between_members_as_percent_of_their_mean_size": 60.0}, "HSE06 against r²SCAN+rVV10": {"on_each_member's_sign": {"agree": 3, "disagree": 0}, "on_each_pair's_order": {"agree": 3, "disagree": 0}, "mean_difference": 1.11, "mean_absolute_difference_as_percent_of_the_mean_size": 46.0, "mean_absolute_difference_in_changes_between_members_as_percent_of_their_mean_size": 0.0}, "dielectric-dependent hybrid against r²SCAN+rVV10": {"on_each_member's_sign": {"agree": 3, "disagree": 0}, "on_each_pair's_order": {"agree": 3, "disagree": 0}, "mean_difference": 1.07, "mean_absolute_difference_as_percent_of_the_mean_size": 44.2, "mean_absolute_difference_in_changes_between_members_as_percent_of_their_mean_size": 43.3}}}]}